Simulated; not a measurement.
{"formula": "CdAsP", "space_group": "I2_12_12_1", "property": "point defect", "of": {"defect": "C on P's site"}, "method": {"name": "r²SCAN supercell at one k-point, searched from several starting structures in PBEsol, corrected for its size, and set against HSE06's band edges", "program": "VASP 6.6.1, with our DFT code for the band edges and the permittivity, and pydefect 0.10.1 for the correction", "known_error": "Twenty-four acceptors' levels were 0.26 eV from measured ones on average, and mostly too deep; formation energies were 0.5 eV off for Schottky and Frenkel pairs, nearly all in halides, and a like calculation of neutral oxygen vacancies was 0.8 eV off."}, "notes": ["Charges from +3 to −1 were calculated, in a supercell of 48 atoms whose images lie 11.2 Å apart. There, at one mean-value k-point, away from Γ, VASP relaxed 17 defect structures with PBEsol, and then, with r²SCAN, the best at each charge that the defect held. A relaxation stops, often at its first step in the second functional, once it is predicted to gain under 4 meV more in the first or 8 meV in the second, and that gain is counted. One that runs out of steps may have up to 50 meV left. The size correction (after Kumagai and Oba) uses a static permittivity of 13.0 to 17.0 by axis."], "caution": "Some of these results are doubtful; see the notes after them.", "structure": {"cell": {"a": 4.594, "b": 7.627, "c": 8.175}, "sites": [["Cd", "4a", 0.1351, 0, 0.25], ["As", "4b", 0.25, 0.5579, 0], ["P", "4c", 0, 0.25, 0.6711]], "relaxed_in": "r²SCAN", "starting_structure": "a calculated one from the Materials Project"}, "values": {"host_band_gap_eV": 1.15, "stable_charges": [1, -1], "transition_levels": [{"charges": "+1/-1", "above_valence_band_eV": 0.38, "below_conduction_band_eV": 0.77}], "formation_energy_with_fermi_level_at_valence_band_top_eV": {"+3": 3.79, "+2": 3.21, "+1": 2.85, "-1": 3.6}, "formation_energy_with_fermi_level_in_mid_gap_eV": 3.02, "growth_for_these_energies": {"favours_the_defect": "most", "chemical_potentials_from_elements_at_0_K_eV": {"C": 0.0, "P": -0.19}, "in_equilibrium_with": ["the phases into which the crystal would decompose, in its place", "elemental C", "solid CdAs₂ from the Materials Project", "solid CdP₂ from the Materials Project", "solid Cd₃As₂ from the Materials Project"]}}, "ground_state": {"method": "r²SCAN", "program": "our DFT code", "energy_above_hull_meV_per_atom": 30, "magnetic_order": "none"}, "notes_on_the_results": {"notes": ["Aligned by the mean electrostatic potential, HSE06's valence-band top lies 0.20 eV below r²SCAN's, and its conduction-band bottom 0.12 eV above r²SCAN's, whose gap is 0.83 eV with the supercell's settings. Unless it is said below, a deep level stays put while those edges move, so its depth changes by that edge's shift.", "The level (+1/−1) takes more than one electron at once (negative U), and there the charge 0 lies 0.36 eV higher by a hydrogen-like estimate.", "At a charge of −1, it has 2 As at 1.98 Å and 2 Cd at 2.31 Å, where P had 2 As at 2.33 Å and 2 Cd at 2.62 Å. At a charge of +1, it has 1 P at 1.83 Å, 2 As at 2.01 Å and 1 Cd at 2.28 Å, where P had 2 As at 2.33 Å and 2 Cd at 2.62 Å (of which 1 Cd is now 3.96 Å away), and lies 1.1 Å off the site, and one P atom has moved 0.9 Å towards the defect's site.", "These energies put the crystal 30 meV per atom above its competing phases of other formulas, which is within the functional's error, so it is taken as level with them, which narrows the chemical potentials' range or fixes them.", "At a charge of +3 and +2, where it isn't stable, the last carriers may be the band's own, which only so small a cell holds near the defect. Only the nearest neighbours are listed, so longer bonds may be left out.", "The remaining notes are on the crystal's structure and ground state.", "At its size, the gap in r²SCAN is typically 20 to 40% too narrow, by our tests, and can be under half the real one."]}, "run_times": {"this_property": ["Our DFT code, r²SCAN single point (6 atoms, 75 k-points): 4 s on 4 vCPUs (AMD EPYC 9R45).", "Our DFT code, HSE06 single point with band energies (6 atoms, 144 k-points, bands at 2 k-points): 67 s on 16 vCPUs (Intel Xeon).", "Our DFT code, r²SCAN single point with band energies (6 atoms, 144 k-points, bands at 4 k-points): 5 s on 4 vCPUs (AMD EPYC).", "Our DFT code, r²SCAN DFPT Γ-point phonons, permittivity and Born charges with their ground state (6 atoms, 160 k-points, 640-point k-mesh for the density and further k-points of its own for the field's response): 50 s on 16 vCPUs (AMD EPYC).", "pydefect, finite-size charge corrections, 19 runs: 1 to 3 s each on 4 vCPUs (AMD EPYC), summing to 39 s.", "Its runs, timed or not, include those on the perfect crystal, and any on an element, but not those behind its hull of competing phases."]}}